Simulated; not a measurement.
{"formula": "V0.25Zr0.75N", "space_group": "Fm-3m", "property": "random alloy", "of": {"alloy": "V1-xZrxN", "x": 0.75}, "method": {"name": "r²SCAN on a special quasirandom cell of 64 atoms, at 0 K and without the entropy of mixing", "program": "The DFT code, and icet 4.0 for the arrangement", "known_error": "We have no test on such alloys, and in our tests on eight alloys of two metals, the mixing energy missed the measured or fitted one by 17 meV per atom on average, and by 48 in Cu–Au."}, "notes": ["The cell's spins were started in the antiferromagnetic order that was found for VN. No other start was tried, so a lower state may exist, and a real alloy's spins may be disordered. The mixing energy is taken from each end member's own lowest state, which for ZrN has no moments.", "In our tests on metals, r²SCAN made strong magnets' moments 14% too large on average, and gave moments to many that have no magnetic order, which can also shift a mixing energy.", "Without a U, r²SCAN's gap in a compound with moments on an open d shell can be several times too narrow, or missing.", "The distances are means over each shared site's 6 nearest atoms.", "The formation energy is relative to bcc V, ω-Zr (lower in r²SCAN than its usual form) and N₂ molecules.", "Our list of phases has no other structure of this formula, so none was compared."], "caution": "Some of these results are doubtful; see the notes after them.", "values": {"mixing_energy_meV_per_atom": 14.4, "interaction_parameter_eV_per_shared_site": 0.154, "formation_energy_eV_per_atom": -1.744, "net_spin_moment_μB_per_atom": null, "mean_sizes_of_spin_moments_in_atomic_spheres_μB": {"V": 1.75}, "density_g_per_cm3": 6.87, "volume_Å3_per_atom": 11.5, "volume_above_vegards_law_percent": 2.6, "mean_nearest_neighbour_distances_Å": {"V–N": 2.23, "Zr–N": 2.27}}, "structure": {"cell": {"a": 4.515}, "sites": [[{"V": 0.25, "Zr": 0.75}, "4a", 0, 0, 0], ["N", "4b", 0.5, 0.5, 0.5]], "relaxed_in": "r²SCAN", "starting_structure": "one between the relaxed VN and ZrN, both begun in the structure of VN, which is a measured one from the Crystallography Open Database"}, "ground_state": {"method": "r²SCAN", "program": "dft", "energy_above_hull_meV_per_atom": 60}, "notes_on_the_results": {"notes": ["By a learned potential, VN would distort in this structure and gain 23 meV per atom. Its energy and volume leave that out, while the alloy's cell was free to distort, so the mixing energy may be too low, and the departure from Vegard's law may be the distortion's.", "Among measured and predicted phases the hull is of ZrN (P6_3/mmc) and VN (P-6m2), and lies 46 meV per atom below the end members in this structure, from which the mixing energy is taken.", "The mixing energy takes the end members on their usual meshes, and would be 15.3 meV per atom with them on the cell's own k-points. In our tests on small cells of metals, the k-points left errors of up to 4 meV per atom in the mixing energy.", "The cell's net moment of 0.07 μB per atom doesn't count as a value, since it depends on how this one arrangement shares the atoms between the two directions of spin.", "The structure is the supercell's average, in VN's symmetry, and the atoms lie up to 0.13 Å from its sites. A learned potential took the relaxation's first steps, and DFT finished it.", "The ZrN on the hull lies 16 meV per atom below a measured form, which is in space group Fm-3m (COD 1538058)."]}, "run_times": {"this_property": ["r²SCAN single point, 14 runs: from 1 s (2 atoms, 7×7×7 k-mesh, spin-polarised) to 51 s (4 atoms, 2,048 k-points, spin-polarised, light settings) on 4 vCPUs (AMD EPYC), summing to 2.5 min.", "r²SCAN single point, 5 runs (spin-polarised): from 15 s (8 atoms, 1,024 k-points, light settings) to 17 min (64 atoms, 120 k-points) on 16 vCPUs (AMD EPYC), summing to 19 min.", "r²SCAN relaxation, 8 runs: from 3 s (2 atoms, 15×15×15 k-mesh, 4 steps) to 36 s (2 atoms, 23×23×23 k-mesh, spin-polarised, 5 steps) on 4 vCPUs (AMD EPYC), summing to 2.4 min.", "r²SCAN relaxation, 7 runs (spin-polarised): from 12 s (8 atoms, 600 k-points, 6 steps) to 19 min (64 atoms, 72 k-points, 4 steps) on 16 vCPUs (AMD EPYC), summing to 24 min.", "r²SCAN relaxation, with its SCF unconverged (2 atoms, 17×17×17 k-mesh, spin-polarised, 4 steps): 34 s on 4 vCPUs (AMD EPYC).", "r²SCAN single point with band energies (4 atoms, 6,912 k-points, bands at 499 k-points, spin-polarised): 19 s on 16 vCPUs (Intel Xeon).", "r²SCAN single point with band energies (2 atoms, 12×12×12 k-mesh, bands at 256 k-points): 2 s on 4 vCPUs (AMD EPYC).", "The learned potential PET-MAD, first guess at the structure, which DFT may not use (2 atoms): 16 s on 4 vCPUs (Intel Xeon).", "The learned potential PET-OMat, relaxations of the shaken end members, with the choice of their supercell (64 atoms): 29 s on 4 vCPUs (Intel Xeon).", "icet and the learned potential PET-OMat, search for a special quasirandom structure, and its relaxation to start DFT from (64 atoms): 25 s on 4 vCPUs (Intel Xeon).", "r²SCAN relaxation, unconverged (64 atoms, 72 k-points, spin-polarised, 6 steps): 64 min on 16 vCPUs (AMD EPYC).", "Together these used 29 vCPU-hours.", "Its runs, timed or not, include those on its pure end members."]}}